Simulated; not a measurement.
{"formula": "C11H13NO", "space_group": "P2_1", "property": "spin–orbit splittings at the band edges", "method": {"name": "r²SCAN with spin–orbit coupling", "program": "dft", "known_error": "In our tests on 11 semiconductors with no atom heavier than tellurium, r²SCAN's split-off energies were typically 5% under the measured ones (in Carrier and Wei, arXiv:cond-mat/0403409), while its gaps are usually too narrow, and its spin splittings have had only one test against measurement (Sakano et al., arXiv:1205.3005)."}, "notes": ["The bands, and so the gap, were made self-consistent with spin–orbit coupling, with no atom moved.", "Coordinates of k are in the reciprocal axes of the conventional cell.", "The remaining notes are on the crystal's structure and ground state.", "In a crystal of molecules, the gap in r²SCAN+rVV10 was typically 35 to 45% narrower than by G₀W₀ in our tests."], "values": {"r²SCAN_gap_without_the_coupling_eV": 3.45, "r²SCAN_gap_with_the_coupling_eV": 3.45, "valence_top_at": "zone-boundary point k = (0, 0, 0.5)", "conduction_bottom_at": "near k = (0.5, 0.33, −0.5)", "valence_spin_splitting_meV": 0, "valence_spin_splitting_coefficient_α_eV_Å": "under 0.05", "conduction_spin_splitting_meV": 0}, "structure": {"cell": {"a": 7.729, "b": 6.035, "c": 9.52, "beta": 93.42}, "sites": [["C", "2a", 0.0679, 0, 0.2102], ["C", "2a", 0.1203, 0.8694, 0.1014], ["C", "2a", 0.1338, 0.9507, 0.3456], ["C", "2a", 0.1856, 0.0144, 0.7266], ["C", "2a", 0.1954, 0.9393, 0.5791], ["C", "2a", 0.2373, 0.6926, 0.1267], ["C", "2a", 0.2471, 0.7697, 0.3741], ["C", "2a", 0.2838, 0.7639, 0.5236], ["C", "2a", 0.301, 0.6391, 0.2623], ["C", "2a", 0.3941, 0.399, 0.0262], ["C", "2a", 0.3985, 0.6022, 0.6021], ["H", "2a", 0.0232, 0.6339, 0.8105], ["H", "2a", 0.0128, 0.1658, 0.4851], ["H", "2a", 0.0512, 0.0399, 0.7529], ["H", "2a", 0.0708, 0.9013, -0.0055], ["H", "2a", 0.2448, 0.893, 0.7991], ["H", "2a", 0.2522, 0.1729, 0.7444], ["H", "2a", 0.3354, 0.2668, 0.0862], ["H", "2a", 0.3692, 0.4321, 0.5685], ["H", "2a", 0.3889, 0.5014, 0.2828], ["H", "2a", 0.3841, 0.6113, 0.7154], ["H", "2a", 0.4174, 0.3403, 0.9209], ["H", "2a", 0.4645, 0.1295, 0.4158], ["H", "2a", 0.5179, 0.4477, 0.0787], ["O", "2a", 0.2809, 0.5833, 0.0079], ["N", "2a", 0.1073, 0.0532, 0.4715]], "relaxed_in": "r²SCAN+rVV10", "starting_structure": "a measured one from the Crystallography Open Database"}, "ground_state": {"method": "r²SCAN+rVV10", "program": "dft", "energy_above_hull_meV_per_atom": 147, "magnetic_order": "none"}, "notes_on_the_results": {"notes": ["Without the coupling, neither edge is a threefold level that lies clear of the other bands, so no split-off energy is given.", "Spins at the valence edge: the band's two branches lie within 1 meV of each other. Near the zone-boundary point k = (0, 0, 0.5) they have no splitting that is linear in k, or one with a coefficient under 0.05 eV Å.", "Spins at the conduction edge: the band's two branches lie within 1 meV of each other. The edge lies 0.174 Å⁻¹ from the zone-boundary point k = (0.5, 0.5, −0.5), where time reversal makes them meet, and 35 meV lower than the band there. That is more than the splitting, so the edge has been moved by something else, and no linear coefficient describes it.", "The remaining notes are on the crystal's structure and ground state.", "Its volume ends 5% smaller than in the measured structure from which it began. The calculation leaves out thermal and zero-point expansion."]}, "run_times": {"this_property": ["r²SCAN single point, 2 runs (52 atoms): 10 s (24 k-points) and 10 s (90 k-points) on 16 vCPUs.", "r²SCAN single point with band energies, 3 runs (52 atoms, 24 k-points): from 17 s (bands at 30 k-points) to 35 s (bands at 74 k-points) on 16 vCPUs (Intel Xeon), summing to 79 s.", "r²SCAN+SOC single point with band energies (52 atoms, 24 k-points, with a search for the band edges over many further k-points): 1.7 min on 16 vCPUs (Intel Xeon).", "Together these used 54 vCPU-minutes."]}}